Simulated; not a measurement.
{"formula": "Sc5Ga2Sb2", "space_group": "Cmce", "property": "relaxed structure and formation energy", "method": {"name": "r²SCAN", "program": "dft", "known_error": "On compounds other than oxides and halides in our tests, it missed measured formation enthalpies by 0.06 eV per atom and volumes by 1.6% on average. Its competing phases and elements may have used any of our builds. Put on one zero, their energies agreed within 0.13 meV per atom in nine of ten, but about one magnetic run in fifty ended in another state."}, "notes": ["A learned potential took the relaxation's first steps, and DFT finished it. No distortion of lower symmetry was looked for, except any that an order of spins or orbitals brings, so the crystal may be unstable against one.", "The values with spin–orbit coupling rest on a further run, with no atom moved and the spins started along c. All the others leave it out.", "The hull is built from a list of measured and predicted phases of these elements, in the same method. Most of those were relaxed by a learned potential and then loosely by DFT, which in a few left the potential's cell as it was.", "In our tests the cohesive energies of 22 transition metals missed by 0.4 eV per atom on average, and a compound carries its elements' errors in proportion.", "The states at the Fermi level are averaged over about 0.1 eV.", "A label such as Sc1 counts that element's sites, in the structure's order.", "The formation energy is relative to hcp Sc (ferromagnetic in r²SCAN, unlike the real metal; the moments lower that metal by about 40 meV per Sc atom), α-Ga and rhombohedral Sb.", "Our list of phases has no other structure of this formula, so none was compared."], "caution": "Some of these results are doubtful; see the notes after them.", "values": {"formation_energy_eV_per_atom": -0.903, "energy_above_hull_meV_per_atom": 0, "cohesive_energy_eV_per_atom": 4.34, "band_gap_eV": 0.0, "states_at_fermi_level_per_eV_per_atom": 0.4, "unenhanced_sommerfeld_coefficient_mJ_per_K2_per_mol_of_atoms": 0.93, "density_g_per_cm3": 5.05, "volume_Å3_per_atom": 22.22, "magnetic_order": "ferromagnetic", "kind_of_order_is_decided_in_this_method": false, "net_moment_μB_per_formula_unit": 0.92, "formation_energy_with_spin_orbit_eV_per_atom": -0.903, "band_gap_with_spin_orbit_eV": 0.0, "states_at_fermi_level_with_spin_orbit_per_eV_per_atom": 0.39, "dimensions_of_bonding": 3, "is_polar": false, "nearest_neighbours_Å": {"Ga–Ga": 2.68, "Sc–Ga": 2.84, "Sc–Sb": 2.97}, "neighbours": {"Sc1": "4 Ga (2 at 2.93 and 2 at 2.94 Å), 2 Sb at 2.97 Å and 8 Sc (4 at 3.32 and 4 at 3.33 Å)", "Sc2": "3 Ga (1 at 2.84, 1 at 2.88 and 1 at 2.89 Å), 3 Sb (1 at 2.98, 1 at 2.99 and 1 at 3.00 Å) and 5 Sc at 3.32 to 3.74 Å", "Ga": "1 Ga at 2.68 Å and 8 Sc at 2.84 to 2.94 Å", "Sb": "7 Sc at 2.97 to 3.00 Å"}, "shortest_distances_of_other_pairs_Å": {"Sb–Sb": 3.94}, "lowest_mixture_of_other_formulas": [{"formula": "Sc5GaSb3", "space_group": "Pnma", "share_of_atoms": 0.667, "formation_energy_eV_per_atom": -0.978, "structure_is_by_analogy": true}, {"formula": "Sc3Ga2", "space_group": "I4/mcm", "share_of_atoms": 0.185, "formation_energy_eV_per_atom": -0.643, "structure_is_from": "the Materials Project"}, {"formula": "ScGa", "space_group": "Cmcm", "share_of_atoms": 0.148, "formation_energy_eV_per_atom": -0.683, "structure_is_from": "the Materials Project"}], "energy_above_that_mixture_meV_per_atom": -30}, "structure": {"cell": {"a": 14.41, "b": 7.448, "c": 7.454}, "sites": [["Sc", "4a", 0, 0, 0], ["Sc", "16g", 0.1275, 0.168, 0.3325], ["Ga", "8f", 0, 0.1279, 0.6266], ["Sb", "8d", 0.2058, 0, 0]], "relaxed_in": "r²SCAN", "before_relaxation": {"source": "a calculated one from the Alexandria database", "space_group": "Cmce", "cell": {"a": 14.449, "b": 7.464, "c": 7.463}, "sites": [["Sc", "4a", 0, 0, 0], ["Sc", "16g", 0.1283, 0.1688, 0.3316], ["Ga", "8f", 0, 0.1287, 0.6275], ["Sb", "8d", 0.2065, 0, 0]]}}, "notes_on_the_results": {"notes": ["The relaxed crystal is itself among the listed phases, one from Alexandria.", "The magnetic order is undecided, since the lowest states are too close to rank with confidence. DFT often gives a metal weak moments that the real one lacks, so this one's may not be real."]}, "run_times": {"relaxation_and_ground_state": ["The learned potential PET-MAD, first guess at the structure, which DFT may not use (18 atoms): 10 s on 4 vCPUs (Intel Xeon).", "r²SCAN single point, 2 runs (18 atoms): 20 s (90 k-points, light settings) and 26 s (3×3×3 k-mesh, spin-polarised) on 4 vCPUs (AMD EPYC).", "r²SCAN single point, 13 runs (spin-polarised): from 13 s (18 atoms, 96 k-points, light settings) to 3.2 min (36 atoms, 72 k-points, light settings) on 16 vCPUs (AMD EPYC), summing to 13 min.", "r²SCAN relaxation (18 atoms, 90 k-points, spin-polarised, 5 steps): 29 s on 16 vCPUs (AMD EPYC).", "r²SCAN single point with band energies, 3 runs (18 atoms, 300 k-points, spin-polarised): from 40 s (bands at 22 k-points) to 76 s (bands at 122 k-points) on 16 vCPUs (AMD EPYC), summing to 2.9 min.", "r²SCAN single point with density of states (18 atoms, 48 k-points, 384-point k-mesh for the density of states, spin-polarised): 34 s on 16 vCPUs (AMD EPYC).", "r²SCAN+SOC single point with density of states (18 atoms, 48 k-points, 384-point k-mesh for the density of states): 2.4 min on 16 vCPUs (AMD EPYC).", "Together these used 5.2 vCPU-hours."]}}